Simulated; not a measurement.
{"formula": "InAsS3", "space_group": "Pnma", "property": "point defect", "of": {"defect": "S on In's site"}, "method": {"name": "r²SCAN+rVV10 supercell at one k-point, searched from several starting structures in PBEsol, corrected for its size, and set against HSE06's band edges", "program": "VASP 6.6.1, with our DFT code for the band edges and the permittivity, and pydefect 0.10.1 for the correction"}, "notes": ["Charges from +3 to −1 were calculated, in a supercell of 60 atoms whose images lie 9.5 Å apart. There, at one mean-value k-point, away from Γ, VASP relaxed 18 defect structures with PBEsol, and then, with r²SCAN+rVV10, the best at each charge that the defect held. A relaxation stops, often at its first step in the second functional, once it is predicted to gain under 4 meV more in the first or 8 meV in the second, and that gain is counted. One that runs out of steps may have up to 50 meV left. The size correction (after Kumagai and Oba) uses a static permittivity of 12 to 30 by axis.", "Only the nearest neighbours are listed, so longer bonds may be left out.", "The remaining notes are on the crystal's structure and ground state.", "The gap in r²SCAN+rVV10 is typically 20 to 30% too narrow, by our tests."], "caution": "Some of these results are doubtful; see the notes after them.", "structure": {"cell": {"a": 9.501, "b": 3.68, "c": 13.216}, "sites": [["In", "4c", 0.1467, 0.25, 0.0414], ["As", "4c", 0.0479, 0.25, 0.634], ["S", "4c", 0.0011, 0.25, 0.8794], ["S", "4c", 0.1583, 0.25, 0.4807], ["S", "4c", 0.3162, 0.25, 0.2001]], "relaxed_in": "r²SCAN+rVV10", "starting_structure": "a guess, made by putting other elements into another crystal's structure, and relaxing or resizing it with learned potentials"}, "values": {"host_band_gap_eV": 1.66, "stable_charges": [1, -1], "further_charges_may_be_stable": true, "transition_levels": [{"charges": "+1/-1", "above_valence_band_eV": 1.17, "below_conduction_band_eV": 0.49}], "formation_energy_with_fermi_level_at_valence_band_top_eV": {"+1": -0.06, "-1": 2.27}, "formation_energy_with_fermi_level_in_mid_gap_eV": 0.77, "growth_for_these_energies": {"favours_the_defect": "most", "chemical_potentials_from_elements_at_0_K_eV": {"S": 0.0, "In": -1.93}, "in_equilibrium_with": ["the phases into which the crystal would decompose, in its place", "elemental S", "solid In₂S₃ from the Materials Project"]}, "opposite_growth": {"chemical_potentials_from_elements_at_0_K_eV": {"S": -0.21, "In": -1.62}, "in_equilibrium_with": ["the phases into which the crystal would decompose, in its place", "solid As₂S₃ from the Materials Project", "solid In₂S₃ from the Materials Project", "solid As₄S₄ from the Materials Project"], "adds_to_formation_energy_eV": 0.52}}, "ground_state": {"method": "r²SCAN+rVV10", "program": "our DFT code", "energy_above_hull_meV_per_atom": 43, "magnetic_order": "none"}, "notes_on_the_results": {"notes": ["Aligned by the mean electrostatic potential, HSE06's valence-band top lies 0.32 eV below r²SCAN+rVV10's, and its conduction-band bottom 0.24 eV above r²SCAN+rVV10's, whose gap is 1.10 eV with the supercell's settings. Unless it is said below, a deep level stays put while those edges move, so its depth changes by that edge's shift.", "The level (+1/−1) is where those two charges cross, but the charge 0 may be stable between them, since the search for a trapped electron found only one that has at most a quarter of its orbital on any one atom, and whose depth this method can't give. The charge of −1 may not be stable at all, since the state at a charge of 0 may lie lower.", "At a charge of +1, it has 4 S at 2.11 to 2.80 Å, where In had 6 S at 2.54 to 2.73 Å (of which 2 S are now 3.02 to 3.05 Å away), and lies 0.4 Å off the site. At a charge of −1, it has 2 S at 2.06 to 2.10 Å, where In had 6 S at 2.54 to 2.73 Å (of which 4 S are now 2.99 to 3.08 Å away), and lies 0.6 Å off the site.", "These energies put the crystal 43 meV per atom above its competing phases of other formulas, so it is taken as level with them, which narrows the chemical potentials' range or fixes them.", "These further numbers aren't settled. A state at a charge of 0 isn't counted, since a carrier might trap itself more deeply. If it is counted, then by r²SCAN+rVV10's own states, at +1, 0 and −1, the metastable (+1/0) lies 0.31 eV below the conduction-band bottom. At a charge of 0 the search for a trapped electron found one that is bound by 0.07 eV, but only 21% of it lies on its leading atom. The distortion that traps the electron costs 0.30 eV, so that its light would peak at 1.29 eV.", "With the Fermi level less than 0.06 eV above the valence-band top its energy is below zero, so it would form until it had pushed the Fermi level back.", "The remaining notes are on the crystal's structure and ground state.", "An estimate puts this formula's other structure higher. It rests on a stored DFT result in our DFT code's r²SCAN, shifted by a fit to the scale of our DFT code's r²SCAN+rVV10. Only the shift depends on a structure that a learned potential relaxed."], "on_the_method": {"known_error": "This sort of defect wasn't checked systematically, but donors' levels deeper than 0.1 eV were 0.4 eV from measured ones on average, and anion vacancies' 0.6 eV; formation energies were 0.5 eV off for Schottky and Frenkel pairs, nearly all in halides, and a like calculation of neutral oxygen vacancies was 0.8 eV off."}}, "run_times": {"this_property": ["Our DFT code, r²SCAN single point, 2 runs (20 atoms): 17 s (20 k-points) and 25 s (84 k-points) on 4 vCPUs (AMD EPYC).", "Our DFT code, r²SCAN single point with band energies (20 atoms, 20 k-points, bands at 68 k-points): 10 s on 16 vCPUs (AMD EPYC).", "Our DFT code, r²SCAN single point with band energies, 3 runs (20 atoms, 20 k-points): from 14 s (bands at 7 k-points) to 28 s (bands at 18 k-points) on 4 vCPUs (AMD EPYC), summing to 58 s.", "Our DFT code, HSE06 single point with band energies (20 atoms, 32 k-points, bands at 3 k-points): 3.2 min on 32 vCPUs (Intel Xeon).", "Our DFT code, r²SCAN single point with band energies (20 atoms, 48 k-points, bands at 4 k-points): 23 s on 4 vCPUs (Intel Xeon).", "Our DFT code, r²SCAN DFPT Γ-point phonons, permittivity and Born charges with their ground state (20 atoms, 60 k-points, further k-points of its own for the field's response): 4.6 min on 16 vCPUs (Intel Xeon).", "pydefect, finite-size charge corrections, 20 runs: 2 to 4 s each on 4 vCPUs, summing to 51 s.", "Its runs, timed or not, include those on the perfect crystal, and any on an element, but not those behind its hull of competing phases."]}}